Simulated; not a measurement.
{"formula": "Cu2CdGeS4", "space_group": "I-42m", "property": "surface energy and band edges", "of": {"face": "(1 1 0)", "terminations": ["CdGeS2, with S at 1.76 Å beneath it as cut", "S, with 2 Cu at 0.18 Å beneath it as cut"]}, "method": {"name": "r²SCAN on a slab", "program": "dft"}, "notes": ["The cut breaks 4.9 Cu–S (2.30 Å), 2.5 Cd–S (2.54 Å) and 2.5 Ge–S (2.25 Å) bonds per nm², for the two new faces together.", "The slab's two sides differ, so its energy and stress are their means, and any pair of numbers is in the order of the terminations.", "The slab is bare and stoichiometric. A learned potential (PET-OMat) chose its cut.", "The remaining notes are on the crystal's structure and ground state.", "r²SCAN puts Cu's and Ag's filled d levels too high, so such a compound's gap is typically 0.6 to 1.1 eV too narrow, and can close."], "caution": "Some of these results are doubtful; see the notes after them.", "structure": {"cell": {"a": 5.495, "c": 10.474}, "sites": [["Cu", "4d", 0, 0.5, 0.25], ["Cd", "2a", 0, 0, 0], ["Ge", "2b", 0, 0, 0.5], ["S", "8i", 0.2267, 0.2267, 0.3663]], "relaxed_in": "r²SCAN", "starting_structure": "a calculated one from the Alexandria database", "slab": {"atoms": 40, "thickness_A": 19.4, "surface_cell": {"a": 6.52, "b": 6.52, "gamma": 106.8}}}, "values": {"mean_surface_energy_J_per_m2": null, "ionisation_energy_eV": null, "electron_affinity_eV": null}, "ground_state": {"method": "r²SCAN", "program": "dft", "energy_above_hull_meV_per_atom": 0, "magnetic_order": "none"}, "notes_on_the_results": {"notes": ["As cut, the slab has an electric field inside, from a polar cut or from charge that passes between its sides, and it wasn't relaxed. Another termination of this face needn't have one. Such a field tilts a slab's levels, and makes its energy depend on its thickness. So its figures are unreliable, and none is given as a value."], "on_the_method": {"known_error": "None applies, since it gives no value."}}, "run_times": {"this_property": ["The learned potential PET-OMat, first guess at the structure, which DFT may not use (8 atoms): 11 s on 4 vCPUs (AMD EPYC).", "The learned potential PET-OMat, screening and relaxations of candidate slabs, 4 runs (at most 128 atoms): from 49 s (1 face) to 4.3 min (12 faces) on 16 vCPUs (AMD EPYC), summing to 7.9 min.", "r²SCAN relaxation in a fixed cell, 6 runs (cell with vacuum): from 21 s (24 atoms, 16 k-points, 5 steps) to 73 s (48 atoms, 15 k-points, 5 steps) on 16 vCPUs, summing to 4.3 min.", "r²SCAN single point, 10 runs: from 17 s (24 atoms, 9 k-points, cell with vacuum) to 86 s (8 atoms, 1,323 k-points) on 4 vCPUs (AMD EPYC), summing to 6.6 min.", "r²SCAN single point, 14 runs: from 14 s (32 atoms, 6 k-points, cell with vacuum) to 5.2 min (96 atoms, 30 k-points, cell with vacuum) on 16 vCPUs, summing to 17 min.", "r²SCAN single point with band energies, 3 runs (cell with vacuum): from 51 s (32 atoms, 36 k-points, bands at 28 k-points) to 95 s (48 atoms, 18 k-points, bands at 22 k-points) on 16 vCPUs (AMD EPYC), summing to 3.5 min.", "r²SCAN single point with band energies, 2 runs (8 atoms, bands at 1 k-point): 7 s (5×5×5 k-mesh) and 9 s (147 k-points) on 4 vCPUs (AMD EPYC).", "HSE06 single point with band energies (8 atoms, 5×5×5 k-mesh, bands at 1 k-point): 45 s on 16 vCPUs (AMD EPYC).", "HSE06 single point, 3 runs (cell with vacuum): from 43 s (24 atoms, 9 k-points) to 59 s (32 atoms, 6 k-points) on 16 vCPUs (AMD EPYC), summing to 2.7 min.", "Together these used 10 vCPU-hours.", "These runs were for 6 cuts of its faces together."]}}